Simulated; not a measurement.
{"formula": "K2Sm2PaSe6", "space_group": "C2/m", "property": "Bader charges", "method": {"name": "r²SCAN+rVV10, with Bader's analysis of the density", "program": "our DFT code", "known_error": "In our tests on ten compounds of lanthanides with 4f in the core, our DFT code's charge on the lanthanide was 0.03 to 0.08 e higher than VASP's, and no other element's differed by more."}, "notes": ["A Bader charge is not an oxidation state: in a salt it's usually smaller, and in an alloy it also counts how the atoms share the space.", "Our own script averages the atoms' charges, and gives any maximum of the density on a bond between two like atoms of a non-metal or metalloid to those atoms.", "The values leave out spin–orbit coupling.", "The remaining notes are on the crystal's structure and ground state.", "Few compounds of Pa have been made, so a missing competing phase is likelier than usual.", "Sm is calculated as trivalent, with its 4f electrons held in the core, so their moment and levels are left out. Its PAW file is pslibrary's, regenerated with an added f projector that was set by agreement with VASP.", "Sm's empty 4f level may really lie below the conduction band, and narrow the gap.", "A partly filled 5f shell has several states in r²SCAN, and a calculation can end in one that is up to 0.1 eV per atom above the lowest, with another gap and another ranking of the magnetic orders.", "r²SCAN puts the filled 5f levels of protactinium too high and the empty ones too low, so the real gap may be much wider than r²SCAN's.", "The ground state's values with spin–orbit coupling are our DFT code's without it, plus the changes that VASP finds in r²SCAN, since our DFT code can't add it with our PAW files that hold 4f electrons in the core.", "r²SCAN+rVV10 can choose the wrong magnetic order, or give one to a crystal that really has none."], "caution": "The crystal's structure or ground state is in some doubt; see the notes after the results.", "values": {"mean_charges_e": {"K": 0.82, "Sm": 1.87, "Pa": 2.11, "Se": -1.25}, "mean_basin_volumes_Å3": {"K": 22.2, "Sm": 18.7, "Pa": 21.4, "Se": 40.3}}, "structure": {"cell": {"a": 7.315, "b": 12.631, "c": 8.038, "beta": 107.85}, "sites": [["K", "4g", 0, 0.1685, 0], ["Sm", "4h", 0, 0.3338, 0.5], ["Pa", "2c", 0, 0, 0.5], ["Se", "4i", 0.2566, 0, 0.2927], ["Se", "8j", 0.2335, 0.164, 0.7075]], "relaxed_in": "r²SCAN+rVV10", "starting_structure": "a calculated one from the Alexandria database"}, "ground_state": {"method": "r²SCAN+rVV10", "program": "our DFT code", "energy_above_hull_meV_per_atom": 17, "magnetic_order_without_4f_moments": "ferromagnetic", "kind_of_order_is_decided_in_this_method": false}, "notes_on_the_results": {"notes": ["The basins leave out 2% of the cell, where the density is under 0.001 electrons per bohr³.", "The remaining notes are on the crystal's structure and ground state.", "The ground state's moments on protactinium are the spins alone, without the orbital moments that spin–orbit coupling brings. The real moments on protactinium, and their order, may be quite different, or they may vanish.", "The magnetic order is undecided, since the lowest states are too close to rank with confidence."]}, "run_times": {"this_property": ["Our DFT code, r²SCAN+rVV10 single point with Bader charges (11 atoms, 108 k-points, spin-polarised): 27 s on 16 vCPUs (AMD EPYC)."]}}